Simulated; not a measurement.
{"formula": "V(SH)S", "space_group": "P2_1/m", "property": "refractive index and optical absorption", "method": {"name": "r²SCAN+rVV10 by independent particles, moved to HSE06's gap, without excitons, local fields, phonons or spin–orbit coupling", "program": "dft", "known_error": "We have no test on magnets, and in our tests on 54 other crystals with direct gaps over 1.2 eV, it missed the refractive index measured below the gap by 3% on average."}, "notes": ["In a magnet one shift for all transitions is crude, and those within an ion's own shell, which colour many such crystals, are missing. Local fields would lower the index and the absorption most for light polarised perpendicular to its layers. In our tests on four layered semiconductors, that index less the one within the layers was 0.2 to 0.6 too high, so a large birefringence may be half the real one, and a small one many times too small or of the wrong sign.", "HSE06 can open a false gap in a magnetic chalcogenide, pnictide or intermetallic compound of V, Cr, Fe, Co or Ni that is really a metal, or make a real gap far too wide: in one of our tests three times the measured one.", "The onsets share the error of HSE06's gap. In our tests on 44 magnetic insulators of 3d metals, HSE06 missed the measured gap, mostly an edge of absorption, by 0.7 eV on average, and was usually too wide.", "The remaining notes are on the crystal's structure and ground state.", "Without a U, the gap in r²SCAN+rVV10 of a compound with moments on an open d shell can be several times too narrow.", "r²SCAN+rVV10 can choose the wrong magnetic order, or give one to a crystal that really has none."], "structure": {"cell": {"a": 5.965, "b": 3.564, "c": 6.568, "beta": 106.8}, "sites": [["V", "2e", 0.2061, 0.25, 0.005], ["H", "2e", 0.7241, 0.25, 0.3976], ["S", "2e", 0.6429, 0.25, 0.1808], ["S", "2e", 0.8408, 0.25, 0.765]], "relaxed_in": "r²SCAN+rVV10", "starting_structure": "a calculated one from the Alexandria database"}, "values": {"refractive_index_at_long_wavelengths": 2.7, "electronic_permittivity": 7.28, "refractive_index_at_589_nm": 3.55, "refractive_index_at_589_nm_by_polarisation": {"perpendicular to the ab plane": 2.59, "along b": 3.97, "along a": 3.94}, "birefringence_at_long_wavelengths": 0.317, "birefringence_at_589_nm": 1.375, "abbe_number": null, "onset_of_direct_absorption_at_1_per_μm_eV": 1.75, "onset_above_band_gap_eV": 0.09, "onset_of_direct_absorption_at_10_per_μm_eV": 2.12, "direct_absorption_at_589_nm_per_μm": 8.6, "efficiency_of_an_ideal_solar_cell_0.5_μm_thick_by_direct_absorption_percent": 26.7}, "ground_state": {"method": "r²SCAN+rVV10", "program": "dft", "energy_above_hull_meV_per_atom": 19, "magnetic_order": "antiferromagnetic", "kind_of_order_is_decided_in_this_method": false}, "notes_on_the_results": {"notes": ["Every transition is moved up by 0.83 eV, which makes the least direct gap 1.68 eV, as in HSE06. The band gap in HSE06 is 1.65 eV, and without phonons nothing is absorbed between the two.", "The transition across r²SCAN+rVV10's least direct gap is forbidden or nearly so: its Kane energy 2|p|²/m is under 0.01 eV. The first transition at that point whose mean Kane energy is 1 eV or more lies 2.44 eV higher.", "Some polarisation reaches 1 per μm at 1.70 eV, and at 1.94 eV all of them do, a spread of 0.24 eV. The first polarisation lies along b and the last at 40° from a, 90° apart.", "Up to 9 eV, the mean ε₂, smoothed by 0.1 eV, has peaks of 5.8 at 2.3 eV, 6.4 at 2.8 eV and 6.8 at 4.7 eV.", "Light of 589 nm lies above the direct gap, so the index there is the real part of a complex one, which we haven't tested and which can change fast with the wavelength. The mean index doesn't rise from 656 nm to 486, where it is 3.28 and 2.90, so it has no Abbe number.", "Sunlight (AM1.5G) offers 23.9 mA/cm² above the band gap of 1.65 eV, of which a film 500 nm thick on a mirror, with no reflection at its front, absorbs 21.4. With only the radiative loss of a perfect absorber with that gap, a film's efficiency would be 26.7%."]}, "run_times": {"this_property": ["HSE06 single point with band energies (16 atoms, 30 k-points, bands at 12 k-points, spin-polarised): 36 s on 16 vCPUs (AMD EPYC).", "r²SCAN+rVV10 single point with independent-particle optics (16 atoms, 160 k-points, 80-point k-mesh for the optics, 127 bands, k·p interpolation between the k-points, spin-polarised): 38 s on 16 vCPUs (AMD EPYC).", "r²SCAN+rVV10 single point with independent-particle optics (16 atoms, 160 k-points, 1 k-point for the optics, 42 empty bands, spin-polarised): 25 s on 16 vCPUs (AMD EPYC).", "Together these used 26 vCPU-minutes."]}}